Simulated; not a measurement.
{"formula": "Bi3In4S10", "space_group": "P-1", "property": "self-trapping of a carrier as a small polaron", "of": {"carrier": "electron"}, "method": {"name": "r²SCAN supercell at one k-point, searched from several distortions in PBEsol, with the carrier's self-interaction avoided by taking its energy from an orbital of the distorted, neutral cell and its forces from a run with a twentieth of it, and corrected for the cell's size", "program": "VASP 6.6.1, with our DFT code for the permittivities, and pydefect 0.10.1 for the correction", "known_error": "In 34 cases in oxides and halides, of which only three were free holes, it agreed with measurement on whether a carrier traps itself."}, "notes": ["A starting distortion around a single atom was calculated for Bi, and for no other element.", "The values leave out spin–orbit coupling.", "The remaining notes are on the crystal's structure and ground state.", "Without spin–orbit coupling, the gap in r²SCAN of a compound of Pb, Bi or Po can be far wider than the real one, as it is in PbTe and Bi₂Te₃.", "With spin–orbit coupling a gap in r²SCAN is usually too narrow, so it needn't be nearer the real one than the gap without."], "caution": "The crystal's structure or ground state is in some doubt; see the notes after the results.", "structure": {"cell": {"a": 7.705, "b": 11.677, "c": 17.923, "alpha": 82.18, "beta": 89.96, "gamma": 89.96}, "sites": [["Bi", "2i", 0.0764, 0.247, 0.1163], ["Bi", "2i", 0.1242, 0.4443, 0.8117], ["Bi", "2i", 0.1271, 0.3099, 0.3659], ["Bi", "2i", 0.3276, 0.751, 0.8837], ["Bi", "2i", 0.3748, 0.5397, 0.1894], ["Bi", "2i", 0.3763, 0.6893, 0.6342], ["In", "2i", 0.1254, 0.0892, 0.7618], ["In", "2i", 0.125, 0.4026, 0.5798], ["In", "2i", 0.1248, 0.957, 0.4153], ["In", "2i", 0.1286, 0.8754, 0.0598], ["In", "2i", 0.3745, 0.0435, 0.5842], ["In", "2i", 0.375, 0.5993, 0.4199], ["In", "2i", 0.3759, 0.9161, 0.2372], ["In", "2i", 0.3786, 0.1277, 0.9457], ["S", "2i", 0.1198, 0.2622, 0.9715], ["S", "2i", 0.1198, 0.4789, 0.1022], ["S", "2i", 0.1225, 0.0453, 0.2725], ["S", "2i", 0.1244, 0.6678, 0.7405], ["S", "2i", 0.1252, 0.1859, 0.6188], ["S", "2i", 0.125, 0.6173, 0.5235], ["S", "2i", 0.1253, 0.8974, 0.5603], ["S", "2i", 0.1249, 0.9797, 0.9133], ["S", "2i", 0.1261, 0.7807, 0.1971], ["S", "2i", 0.1268, 0.543, 0.3305], ["S", "2i", 0.3686, 0.5193, 0.8976], ["S", "2i", 0.3702, 0.7327, 0.0278], ["S", "2i", 0.3723, 0.9556, 0.7275], ["S", "2i", 0.3753, 0.1028, 0.4391], ["S", "2i", 0.3747, 0.2196, 0.8069], ["S", "2i", 0.3753, 0.3836, 0.4767], ["S", "2i", 0.3765, 0.0178, 0.0863], ["S", "2i", 0.3756, 0.3215, 0.257], ["S", "2i", 0.3763, 0.4563, 0.67], ["S", "2i", 0.3756, 0.8163, 0.3804]], "relaxed_in": "r²SCAN", "starting_structure": "a calculated one from the Materials Project"}, "values": {"trapping_energy_eV": 0.0}, "ground_state": {"method": "r²SCAN", "program": "our DFT code", "energy_above_hull_meV_per_atom": 9, "magnetic_order": "none"}, "notes_on_the_results": {"notes": ["The supercell has 136 atoms, and its images lie 14.0 Å apart. In that cell, at one mean-value k-point, away from Γ, VASP relaxed four starting distortions with PBEsol, in which none bound the electron, and then the likeliest of them with r²SCAN. In r²SCAN, at that k-point, the undistorted cell's lowest empty orbital is 45% on Bi, 35% on S and 21% on In, counting only what lies within spheres about the atoms, which would miss much of it if it is s-like. The electron's level is the energy of the lowest empty orbital of the distorted, neutral cell.", "A localised electron is only metastable, and costs 0.24 eV more than a free one at the conduction-band bottom. So the trapping energy is given as 0. Its level lies 0.35 eV below that edge, and the distortion costs 0.59 eV.", "The carrier is shared by two Bi, which close from 3.85 to 3.37 Å and hold 21% and 19% of its orbital.", "These energies already include pydefect's correction for the cell's small size, mostly for the ions' polarisation beyond it. It lowers the electron's energy by 0.10 eV and deepens its level by 0.20 eV, but those parts depend on the supercell, and only the totals belong to the crystal. The correction uses a high-frequency permittivity of 9.3 to 9.9 by axis, and a static permittivity of 32 to 62 by axis.", "The remaining notes are on the crystal's structure and ground state.", "The crystal's relaxation began in space group P1 with 68 atoms in the primitive cell, and ended within 0.03 Å of the higher symmetry of space group P-1.", "The ground state's band edges weren't searched for again with spin–orbit coupling, so its gap with that may be too wide."]}, "run_times": {"this_property": ["Our DFT code, r²SCAN single point, 2 runs (68 atoms): 26 s (8 k-points) and 80 s (30 k-points) on 16 vCPUs (Intel Xeon).", "Our DFT code, r²SCAN DFPT Γ-point phonons, permittivity and Born charges with their ground state (68 atoms, 12 k-points, further k-points of its own for the field's response): 79 min on 16 vCPUs (Intel Xeon).", "pydefect, finite-size charge corrections, 2 runs: 3 to 9 s each on 4 vCPUs."]}}